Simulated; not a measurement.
{"formula": "InAs", "space_group": "F-43m", "property": "point defect", "of": {"defect": "Br on As's site"}, "method": {"name": "HSE06 supercell at one k-point, with the atoms relaxed from where r²SCAN+rVV10 left them after a search in PBEsol, and corrected for its size, with r²SCAN+rVV10's changes of energy in a larger supercell of 128 atoms", "program": "VASP 6.6.1, with our DFT code for the band gap and the permittivities, and pydefect 0.10.1 for the correction", "known_error": "This sort of defect wasn't checked systematically, but donors' levels deeper than 0.1 eV were 0.3 eV from measured ones on average, and anion vacancies' 0.5 eV; those tests had no larger supercell and no relaxation in the hybrid. This method failed a later check on impurities in Ge, which was that check's only host with a gap under 1 eV. It missed 9 of 19 measured levels, and we allowed at most a fifth. With each missed one put at a band edge, it was off by 31% of the gap on average, and a guess of mid-gap by 24%. That leaves out 11 more, which it hadn't settled or hadn't been run for."}, "notes": ["Charges from +2 to −4 were calculated, in a supercell of 54 atoms whose images lie 12.9 Å apart. There, at one mean-value k-point, away from Γ, VASP relaxed 26 defect structures with PBEsol, and then, with r²SCAN+rVV10, the best at each charge that the defect held. A relaxation stops, often at its first step in the second functional, once it is predicted to gain under 4 meV more in the first or 8 meV in the second, and that gain is counted. One that runs out of steps may have up to 50 meV left. The size correction (after Kumagai and Oba) uses a static permittivity of 14.9, from our DFT code's perturbation theory with r²SCAN. That functional gives this crystal a direct gap of only 0.15 eV, so the permittivity is a rough one, from a coarse k-mesh that avoids the points of high symmetry.", "A shallow level's depth isn't the hybrid's own, since the model takes its mass and permittivity from the study in r²SCAN."], "caution": "Some of these results are doubtful; see the notes after them.", "structure": {"cell": {"a": 6.082}, "sites": [["In", "4a", 0, 0, 0], ["As", "4c", 0.25, 0.25, 0.25]], "relaxed_in": "r²SCAN+rVV10", "starting_structure": "a measured one from the Crystallography Open Database"}, "values": {"host_band_gap_eV": 0.43, "stable_charges": [2, 1, 0], "transition_levels": [{"charges": "+2/+1", "above_valence_band_eV": 0.41, "below_conduction_band_eV": 0.01, "kind": "shallow donor"}, {"charges": "+1/0", "above_valence_band_eV": 0.43, "below_conduction_band_eV": 0.0, "kind": "shallow donor"}]}, "ground_state": {"method": "r²SCAN+rVV10", "program": "our DFT code", "energy_above_hull_meV_per_atom": 0, "magnetic_order": "none"}, "notes_on_the_results": {"notes": ["VASP then relaxed the perfect cell and seven of the defect's structures in HSE06, on the same lattice but without dispersion forces. The perfect cell's atoms hardly moved. The valence-band top is the perfect cell's highest level, moved by r²SCAN's step from its k-point to the true top, and the gap of 0.4 eV is HSE06's by our DFT code.", "With r²SCAN+rVV10, VASP also relaxed the states that are stable or nearly so in a larger supercell, of 128 atoms whose images lie 17.2 Å apart, and corrected them likewise. That changed their energies by −0.02 eV at +2. HSE06 wasn't run in that cell, and its energies at those charges are given the same changes.", "As the Fermi level rises through the gap, the defect's charge goes from +2 to +1, then 0. (+2/+1) is shallow: no deeper state of its electron was found, and a hydrogen-like model with a calculated band mass of 0.046 free-electron masses binds it by roughly 0.011 eV. (+1/0) is shallow: no deeper state of its electron was found, and a hydrogen-like model with a calculated band mass of 0.046 free-electron masses binds it by under 0.01 eV. No negative state was found to be stable in the gap.", "Counting from the valence-band top, the study from r²SCAN+rVV10's energies, in the same gap, has (+2/+1) shallow, about 0.011 eV from the conduction-band bottom by a hydrogen-like model; (+1/0) shallow, under 0.01 eV from the conduction-band bottom by a hydrogen-like model.", "At a charge of +2, it has 4 In at 2.91 to 3.04 Å, where As had 4 In at 2.63 Å.", "The defect's own relaxation in HSE06 gained 0.01 eV at +2, 0.01 eV at +1, 0.01 eV at 0, 0.01 eV at −1, 0.01 eV at −2, 0.02 eV at −3 and 0.04 eV at −4.", "At a charge of −4 at least one starting structure didn't settle, or rearranged the whole cell, and is left out.", "With so narrow a gap in r²SCAN the bands are far from parabolic, so the band mass is rough, and so is a shallow level's depth. Only the nearest neighbours are listed, so longer bonds may be left out.", "The functionals r²SCAN+rVV10, HSE06 and DD-RSH-CAM agree that this defect can turn positive (a donor level), and that it is stable at a charge of +2, +1 and 0. A level counts here however deep it is, and needn't dope the crystal. Of the levels that can be compared, (+2/+1) differs most: r²SCAN+rVV10, HSE06 and DD-RSH-CAM make it shallow by the same hydrogen-like model, and differ by 3% of the gap. These results aren't independent: each hybrid starts from r²SCAN+rVV10's structures and spins and tries no other charge, and r²SCAN+rVV10 takes HSE06's band edges.", "The remaining notes are on the crystal's structure and ground state.", "In r²SCAN+rVV10, a gap as narrow as this crystal's is often half the real one, or less."]}, "run_times": {"this_property": ["Our DFT code, r²SCAN single point, 2 runs (2 atoms): 2 s (6×6×6 k-mesh) and 6 s (9×9×9 k-mesh) on 4 vCPUs (AMD EPYC 9R45).", "Our DFT code, r²SCAN single point with band energies, 4 runs (2 atoms, 7×7×7 k-mesh): from 3 s (bands at 2 k-points) to 5 s (bands at 4 k-points) on 4 vCPUs, summing to 16 s.", "Our DFT code, HSE06 single point with band energies, 2 runs (2 atoms, 7×7×7 k-mesh): 5 s (bands at 1 k-point) and 17 s (bands at 2 k-points) on 16 vCPUs (AMD EPYC).", "Our DFT code, r²SCAN DFPT permittivity and Born charges with their ground state (2 atoms, 5×5×5 k-mesh): 16 s on 4 vCPUs (Intel Xeon Platinum 8488C).", "Our DFT code, r²SCAN DFPT Γ-point phonons with their ground state (2 atoms, 5×5×5 k-mesh): 31 s on 4 vCPUs (Intel Xeon Platinum 8259CL).", "pydefect, finite-size charge corrections, 36 runs: 2 to 3 s each on 4 vCPUs (AMD EPYC), summing to 90 s.", "Its runs, timed or not, include those on the perfect crystal, and the semilocal search for the defect's structures."]}}